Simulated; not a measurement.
{"formula": "Cu2CdSiSeS3", "space_group": "Cm", "property": "infrared spectrum", "method": {"name": "r²SCAN, from the harmonic vibrations at Γ and the Born charges", "program": "dft", "known_error": "In our tests of r²SCAN on 200 measured infrared and Raman lines of 41 crystals, half of the frequencies were within 1.6% and nine in ten within 7%, soft ones worst, but no intensity was compared with a measurement."}, "notes": ["By symmetry, the optical modes are 12A′ + 9A″, seen in both Raman and infrared spectra.", "Only a few kinds of bond are examined in naming a mode's motion, so it may also stretch others.", "The lines are at their harmonic, transverse frequencies. Stability away from Γ wasn't calculated. Intensities are areas, averaged over directions and for a mole of the formula as it's written. A relative one has the largest as 100. Brackets give the direction of the field that is absorbed. Only the main shares of the kinetic energy are given.", "The remaining notes are on the crystal's structure and ground state.", "r²SCAN puts Cu's and Ag's filled d levels too high, so such a compound's gap is typically 0.6 to 1.1 eV too narrow, and can close."], "caution": "Some of these results are doubtful; see the notes after them.", "values": {"infrared_active_lines": 21, "strongest_line_cm-1": 469, "its_intensity_km_per_mol": 571, "total_intensity_km_per_mol": 2162, "highest_polar_longitudinal_frequency_cm-1": 519, "lines": [{"frequency_cm-1": 56, "symmetry": "A′ (⊥ b)", "relative_intensity": 1, "raman_active": true, "kinetic_energy": "Cu 41%, Cd 38%"}, {"frequency_cm-1": 57, "symmetry": "A″ (∥ b)", "relative_intensity": 1, "raman_active": true, "kinetic_energy": "Cd 49%, Cu 30%"}, {"frequency_cm-1": 77, "symmetry": "A″ (∥ b)", "relative_intensity": 0, "raman_active": true, "kinetic_energy": "Cu 89%"}, {"frequency_cm-1": 83, "symmetry": "A′ (⊥ b)", "relative_intensity": 0, "raman_active": true, "kinetic_energy": "Cd 65%"}, {"frequency_cm-1": 109, "symmetry": "A′ (⊥ b)", "relative_intensity": 0, "raman_active": true, "kinetic_energy": "Cu 81%"}, {"frequency_cm-1": 113, "symmetry": "A″ (∥ b)", "relative_intensity": 0, "raman_active": true, "kinetic_energy": "Cu 86%"}, {"frequency_cm-1": 145, "symmetry": "A′ (⊥ b)", "relative_intensity": 8, "raman_active": true, "kinetic_energy": "Cu 55%, Se 31%"}, {"frequency_cm-1": 167, "symmetry": "A″ (∥ b)", "relative_intensity": 15, "raman_active": true, "kinetic_energy": "Cu 40%, Se 36%"}, {"frequency_cm-1": 170, "symmetry": "A′ (⊥ b)", "relative_intensity": 18, "raman_active": true, "kinetic_energy": "Se 29%, Cd 27%, Cu 22%"}, {"frequency_cm-1": 205, "symmetry": "A″ (∥ b)", "relative_intensity": 4, "raman_active": true, "kinetic_energy": "Se 34%, S 33%, Si 16%"}, {"frequency_cm-1": 206, "symmetry": "A′ (⊥ b)", "relative_intensity": 1, "raman_active": true, "kinetic_energy": "Se 46%, S 25%"}, {"frequency_cm-1": 263, "symmetry": "A″ (∥ b)", "relative_intensity": 14, "raman_active": true, "kinetic_energy": "S 86%"}, {"frequency_cm-1": 266, "symmetry": "A′ (⊥ b)", "relative_intensity": 11, "raman_active": true, "kinetic_energy": "S 72%"}, {"frequency_cm-1": 273, "symmetry": "A″ (∥ b)", "relative_intensity": 5, "raman_active": true, "kinetic_energy": "S 91%"}, {"frequency_cm-1": 284, "symmetry": "A′ (⊥ b)", "relative_intensity": 6, "raman_active": true, "kinetic_energy": "S 90%"}, {"frequency_cm-1": 294, "symmetry": "A′ (⊥ b)", "relative_intensity": 10, "raman_active": true, "kinetic_energy": "S 84%"}, {"frequency_cm-1": 296, "symmetry": "A″ (∥ b)", "relative_intensity": 2, "raman_active": true, "kinetic_energy": "S 90%"}, {"frequency_cm-1": 338, "symmetry": "A′ (⊥ b)", "relative_intensity": 10, "raman_active": true, "kinetic_energy": "S 68%, Si 20%"}, {"frequency_cm-1": 436, "symmetry": "A′ (⊥ b)", "relative_intensity": 74, "raman_active": true, "kinetic_energy": "Si 61%, S 35%", "motion": "stretches Si–Se and Si–S"}, {"frequency_cm-1": 469, "symmetry": "A″ (∥ b)", "relative_intensity": 100, "raman_active": true, "kinetic_energy": "Si 59%, S 41%", "motion": "stretches Si–S"}, {"frequency_cm-1": 494, "symmetry": "A′ (⊥ b)", "relative_intensity": 97, "raman_active": true, "kinetic_energy": "Si 63%, S 37%", "motion": "stretches Si–S"}]}, "structure": {"cell": {"a": 7.823, "b": 7.805, "c": 6.473, "beta": 126.49}, "sites": [["Cu", "4b", 0, 0.2357, 0], ["Cd", "2a", 0.4908, 0, 0.4784], ["Si", "2a", 0.9813, 0, 0.4806], ["Se", "2a", 0.3443, 0, 0.7537], ["S", "2a", 0.8945, 0, 0.7394], ["S", "4b", 0.3595, 0.2823, 0.2265]], "relaxed_in": "r²SCAN", "starting_structure": "a calculated one from the Open Quantum Materials Database"}, "ground_state": {"method": "r²SCAN", "program": "dft", "energy_above_hull_meV_per_atom": 14, "magnetic_order": "none"}, "notes_on_the_results": {"notes": ["The second strongest line, at 494 cm⁻¹, is 97% as strong as the strongest, so a small error could make them change places.", "The Born charges, as means over directions and each element's atoms, are 0.76 for Cu, 2.36 for Cd, 2.92 for Si, −1.53 for Se and −1.76 for S. A line's dipole needn't follow from the mean Born charges, since their principal values run from −2.29 to −0.95 for Se and from −2.69 to −1.03 for S."]}, "run_times": {"this_property": ["r²SCAN DFPT Γ-point phonons, permittivity and Born charges with their ground state (8 atoms, 128 k-points, further k-points of its own for the field's response): 3.9 min on 16 vCPUs (Intel Xeon)."]}}